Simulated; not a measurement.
{"formula": "KVP2O7", "space_group": "P2_1/c", "property": "effective masses", "method": {"name": "r²SCAN+U without spin–orbit coupling or phonons, as the bare bands' conductivity masses, averaged over each edge's carriers at 300 K", "program": "The DFT code and BoltzTraP2 26.3.1"}, "notes": ["A carrier's mass is the harmonic mean over directions.", "The distance to the next band is the least at one k-point, among the states within 0.1 eV of the edge.", "A density-of-states mass is that of one band with both spins which would hold as many carriers.", "The moments are held in their order, which a real crystal may have lost at 300 K. Another order, even of nearly the same energy, can halve or double a heavy mass.", "Values are capped at 50 mₑ. A heavier mass is only rough, and the interpolation's noise can make it far too light.", "These masses can depend strongly on the U, and with the same U two codes differed by a quarter in one of our tests. Real carriers in such a crystal may hop as small polarons, which are left out.", "Coordinates of k are in the reciprocal axes of the conventional cell.", "The remaining notes are on the crystal's structure and ground state.", "In our tests on oxides, the gap in r²SCAN with a U missed measured ones by 0.5 eV on average, and was about as often too wide as too narrow.", "r²SCAN+U can choose the wrong magnetic order, or give one to a crystal that really has none."], "caution": "Some of these results are doubtful; see the notes after them.", "values": {"electron_mass_mₑ": 10, "electron_masses_by_direction_mₑ": {"along c": 4.8, "along b": 12, "normal to the bc plane": "over 50"}, "electron_density_of_states_mass_mₑ": 6.3, "effective_density_of_conduction_states_at_300_K_per_cm3": 3.9e+20, "conduction_bottom_at": "Γ", "distance_to_the_next_conduction_band_of_its_spin_eV": 0.0, "distance_to_the_conduction_bottom_of_the_other_spin_eV": 1.28, "hole_mass_mₑ": 40, "hole_masses_by_direction_mₑ": {"along b": 28, "at 7° from the normal to the ab plane": 31, "at 7° from a": "over 50"}, "hole_density_of_states_mass_mₑ": 13, "effective_density_of_valence_states_at_300_K_per_cm3": 1.1e+21, "valence_top_at": "zone-boundary point k = (0.5, 0, 0)", "distance_to_the_next_valence_band_of_its_spin_eV": 0.0, "distance_to_the_valence_top_of_the_other_spin_eV": 1.74}, "structure": {"cell": {"a": 7.369, "b": 10.094, "c": 8.204, "beta": 106.66}, "sites": [["K", "4e", 0.1746, 0.1755, 0.0527], ["V", "4e", 0.2355, 0.5998, 0.2622], ["P", "4e", 0.1366, 0.5977, 0.8316], ["P", "4e", 0.445, 0.6384, 0.6928], ["O", "4e", 0.0058, 0.0029, 0.2204], ["O", "4e", 0.0846, 0.7367, 0.7583], ["O", "4e", 0.1426, 0.592, 0.0157], ["O", "4e", 0.3191, 0.607, 0.5157], ["O", "4e", 0.346, 0.5639, 0.8201], ["O", "4e", 0.3581, 0.0784, 0.7701], ["O", "4e", 0.4597, 0.7161, 0.2416]], "relaxed_in": "r²SCAN+U (U = 1 eV on V)", "starting_structure": "a measured one from the Crystallography Open Database"}, "ground_state": {"method": "r²SCAN+U", "program": "dft", "energy_above_hull_meV_per_atom": 0, "magnetic_order": "ferromagnetic", "kind_of_order_is_decided_in_this_method": false}, "notes_on_the_results": {"notes": ["Electrons, whose edge lies at Γ: 4.79 mₑ along c, 11.5 along b and 190 normal to the bc plane, with a harmonic mean of 9.97. Their density-of-states mass, that of one band with both spins which would hold as many carriers as all their valleys do, is 6.26 mₑ. At the edge's own wavevector, the next band of its spin lies 0.12 eV higher. Among the states within 0.1 eV of the edge, that vertical distance falls to zero. The other spin's edge lies about 1.28 eV higher.", "The valence band comes within 0.02 eV of its top at Γ too.", "Holes, whose edge lies at the zone-boundary point k = (0.5, 0, 0): 28.1 mₑ along b, 31.1 at 7° from the normal to the ab plane and 150 at 7° from a, with a harmonic mean of 40.3. Their band comes within 0.02 eV of that edge at Γ, where the gap counts as direct. Their density-of-states mass, that of one band with both spins which would hold as many carriers as all their valleys do, is 12.7 mₑ. At the edge's own wavevector, the next band of its spin lies 0.06 eV lower. Among the states within 0.1 eV of the edge, that vertical distance falls to zero. The other spin's edge lies about 1.74 eV lower.", "The gap of these bands, 1.53 eV, is well under HSE06's, 3.23, but HSE06 can overstate the gaps of such compounds, so either may be the nearer.", "The remaining notes are on the crystal's structure and ground state.", "The magnetic order is undecided, since the lowest states are too close to rank with confidence.", "The gap depends on the order: in r²SCAN+U and on the same k-points, another state, with opposed spins and no net moment, has a gap that is 0.06 eV wider."], "on_the_method": {"known_error": "We have no test on magnets or on bands as narrow as its electrons' and holes', whose masses depend strongly on the functional and the U, and whose real carriers often hop as small polarons."}}, "run_times": {"this_property": ["r²SCAN+U single point with band energies, 6 runs (44 atoms, 72 k-points, spin-polarised): from 41 s (bands at 1 k-point) to 3.4 min (bands at 320 k-points) on 16 vCPUs (AMD EPYC), summing to 11 min.", "BoltzTraP2, band interpolation and Boltzmann transport (44 atoms, 12 bands, 255 irreducible k-points): 5 s on 4 vCPUs (AMD EPYC).", "Together these used 3.0 vCPU-hours."]}}